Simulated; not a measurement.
{"formula": "Y2CuO4", "space_group": "Cmce", "property": "effective masses", "method": {"name": "r²SCAN without spin–orbit coupling or phonons, as the bare bands' conductivity masses, averaged over each edge's carriers at 300 K", "program": "The DFT code and BoltzTraP2 26.3.1", "known_error": "We have no test on magnets, whose masses depend strongly on the functional."}, "notes": ["A carrier's mass is the harmonic mean over directions.", "The distance to the next band is the least at one k-point, among the states within 0.1 eV of the edge.", "The moments are held in their order, which a real crystal may have lost at 300 K. Another order, even of nearly the same energy, can halve or double a heavy mass.", "Values are capped at 50 mₑ. A heavier mass is only rough, and the interpolation's noise can make it far too light.", "Coordinates of k are in the reciprocal axes of the conventional cell.", "The remaining notes are on the crystal's structure and ground state.", "r²SCAN can choose the wrong magnetic order, or give one to a crystal that really has none."], "caution": "Some of these results are doubtful; see the notes after them.", "structure": {"cell": {"a": 11.766, "b": 5.454, "c": 5.451}, "sites": [["Y", "8d", 0.3467, 0, 0], ["Cu", "4a", 0, 0, 0], ["O", "8e", 0.25, 0.2416, 0.25], ["O", "8f", 0, 0.2058, 0.7064]], "relaxed_in": "r²SCAN", "starting_structure": "a calculated one from the Materials Project"}, "values": {"electron_mass_mₑ": 1.5, "electron_masses_by_direction_mₑ": {"along b": 0.99, "along c": 1.0, "along a": "over 50"}, "electron_density_of_states_mass_mₑ": 3.8, "effective_density_of_conduction_states_at_300_K_per_cm3": 1.8e+20, "conduction_bottom_at": "zone-boundary point k = (0.5, 0.5, 0.5)", "distance_to_the_next_conduction_band_of_its_spin_eV": 4.1, "hole_mass_mₑ": 0.72, "hole_masses_by_direction_mₑ": {"along c": 0.46, "along b": 0.5, "along a": "over 50"}, "hole_density_of_states_mass_mₑ": 2.9, "effective_density_of_valence_states_at_300_K_per_cm3": 1.2e+20, "valence_top_at": "zone-boundary point k = (1, 0, 0.5)", "distance_to_the_next_valence_band_of_its_spin_eV": 0.57}, "ground_state": {"method": "r²SCAN", "program": "dft", "energy_above_hull_meV_per_atom": 19, "magnetic_order": "antiferromagnetic"}, "notes_on_the_results": {"notes": ["Electrons, whose edge lies at the zone-boundary point k = (0.5, 0.5, 0.5): 0.99 mₑ along b, 1.00 along c and 1700 along a, with a harmonic mean of 1.50. Their density-of-states mass, with all bands and valleys, is 3.75 mₑ. At the edge's own wavevector, the next band of its spin lies 4.44 eV higher. Among the states within 0.1 eV of the edge, that vertical distance falls to about 4.10 eV.", "Holes, whose edge lies at the zone-boundary point k = (1, 0, 0.5): 0.46 mₑ along c, 0.50 along b and 380 along a, with a harmonic mean of 0.72. Their density-of-states mass, with all bands and valleys, is 2.89 mₑ. At the edge's own wavevector, the next band of its spin lies 0.75 eV lower. Among the states within 0.1 eV of the edge, that vertical distance falls to about 0.57 eV.", "The gap of these bands, 0.72 eV, is well under HSE06's, 2.83, but HSE06 can overstate the gaps of such compounds, so either may be the nearer.", "The remaining notes are on the crystal's structure and ground state.", "An estimate puts this formula's other structure higher. It rests on a stored DFT result in the DFT code's r²SCAN+rVV10, shifted by a fit to the scale of the DFT code's r²SCAN. Only the shift depends on a structure that a learned potential relaxed.", "Without a U, the gap in r²SCAN of a compound with moments on an open d shell can be several times too narrow."]}, "run_times": {"this_property": ["r²SCAN single point with band energies, 6 runs (14 atoms, 200 k-points, spin-polarised): from 15 s (bands at 1 k-point) to 36 s (bands at 320 k-points) on 16 vCPUs (AMD EPYC), summing to 2.5 min.", "BoltzTraP2, band interpolation and Boltzmann transport (14 atoms, 4 bands, 614 irreducible k-points): 6 s on 4 vCPUs (AMD EPYC).", "Together these used 40 vCPU-minutes."]}}